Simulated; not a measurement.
{"property": "XPS core-level shifts at a defect", "host": "In₀.₅Ga₀.₅As, with In and Ga in alternate (001) planes (the real alloy is mostly random)", "formula": "InGaAs2", "space_group": "P-4m2", "defect": "S on a site of As next to Zn on a site of Ga", "symbol": "S_As–Zn_Ga(0)", "charge": 0, "series": ["Core-level shifts of S in In₀.₅Ga₀.₅As, with In and Ga in alternate (001) planes (the real alloy is mostly random)", "Core-level shifts of Zn in In₀.₅Ga₀.₅As, with In and Ga in alternate (001) planes (the real alloy is mostly random)", "Core-level shifts of the host's atoms around a guest on a site of As next to Zn on a site of Ga in In₀.₅Ga₀.₅As, with In and Ga in alternate (001) planes (the real alloy is mostly random)"], "method": "Every value is calculated by DFT, and not measured, in the plane-wave PAW program VASP 6.6.1. The cell has 216 sites, on a lattice from r²SCAN in our DFT code, with one mean-value k-point, a cutoff of 410 eV, a finer grid for the density than usual and the PAW files As_GW, Ga_GW, In, S_GW and Zn. The start is the lowest state of this charge in an earlier search of many sites, shapes and spins, in r²SCAN and HSE06. Its relaxation is in the meta-GGA r²SCAN, as a closed shell. That state's bonds, charges and core levels are used to choose at most three atoms, within 5.5 Å of the defect. On that structure, r²SCAN, the screened hybrid HSE06 and the GGA PBEsol give each one's binding energy as the difference of two total energies (ΔSCF), without and with a whole core hole. Its electron leaves the cell, the valence electrons relax, and the atoms and the other core electrons are held. The hole has no spin, and there is no spin–orbit coupling. Such an energy holds a constant of the PAW file, so only its shift is given, from a reference in the same supercell. Our own code aligns each cell with the perfect one by its far atoms' core levels, and takes out the potential of a charged defect's images, as Kumagai and Oba's point charges (Phys. Rev. B 89, 195205) in the crystal's calculated static permittivity. Bader charges are from critic2, with the smooth valence density summed in the whole density's basins, so they can differ from all-electron ones. The warm-ups start from neutral atoms' density, which in a charged cell draws a harmless warning from VASP's mixer (BRMIX).", "definitions": "A positive shift is to a higher binding energy. It's that between two peaks of one sample, with one Fermi level, in the limit of few defects. A defect that moves the Fermi level also moves all the peaks together, which isn't counted. A charged defect's own potential is counted, with no screening by free carriers or by a nearby defect of the other sign. The initial-state part is from the Kohn–Sham core level in the ground state, and the screening part is the rest, which is negative where the electrons screen the hole better than at the reference. The final state is the one that an SCF with a closed shell reached, and there are no satellites, widths or intensities. Few atoms lie beside a dilute defect, so a shift doesn't show that its peak could be seen. A small v is a vacancy.", "lab_check": "This method missed its lab check, whose mark was a mean miss of 25%. On 36 shifts of a host's atom with one or two known bonds changed, r²SCAN's mean miss was 0.63 eV, or 56% of the measured shifts' mean size (59% in HSE06 and 52% in PBEsol). Of the 34 that were measured at 0.3 eV or more, it gave 33 the right sign and 1 almost no shift, but it gave the smaller shift of Si–H in silicon the wrong sign. All are lines of O, C, Si, Ge or As, so no metal's line was checked, and none was measured at a lone defect in a bulk crystal. They are of the same bond at a surface, at an interface or in a film, where its strain, screening and charge differ. Our shift was too large in 13 of the 14 where our defect was charged (mostly O–H), and too small in 15 of the 22 where it was neutral. On 6 shifts between two forms of a guest, mostly in heavily doped or implanted samples, r²SCAN's mean miss was 2.55 eV (89%), with every sign right. Most of that miss is from two shifts in SiO₂ between forms of opposite charge, which it made about 2.5 times too large.", "known_error": "In our tests in r²SCAN, a cell about twice as large moved 35 shifts at 16 charged defects by a mean 0.02 eV (1.5% of their mean size) and at most 0.08, and 12 shifts at 6 neutral ones by a mean 0.04 eV (6%) and at most 0.15, at a deep defect in silicon. A cutoff of 600 eV with harder PAW files for the light elements moved 20 shifts by a mean 0.01 eV (0.7%). Like atoms' core levels in the perfect cells differ by up to 0.04 eV, and mostly by under 0.01, so a shift of under 0.1 eV means little. Searching 61 defects again, with three times the random moves, found a lower state at 7 of their 183 stable charges (4%).", "notes": ["With one k-point, atoms that should be alike beside a deep defect in silicon can differ in their places and shifts, and the most shifted of them is the one given. This host's narrow gap probably gives it the same error.", "In our tests on a few gas molecules, the frozen core of this PAW file for S made S 2p shifts about 6% larger than all-electron ΔSCF's in PySCF.", "This PAW file for As freezes the shallow 3d shell that holds the hole, which can put its shifts off, above all beside O or F. "], "lines": [{"line": "S 2p", "atom": "S1", "which": "the defect's own S", "neighbours_in_r²SCAN": "1 Ga at 2.45 Å, 1 Zn at 2.58 Å and 2 In at 2.62 Å", "Bader_charge_in_r²SCAN_e": -0.89, "against": "the line of S_As(+1) in the same crystal", "shift_eV": {"r²SCAN": -0.36, "HSE06": -0.37, "PBEsol": -0.33}, "agreement_between_methods": "The three methods agree on the sign. They span 0.04 eV, or 11% of their mean size.", "parts_in_r²SCAN_eV": {"initial_state": -0.42, "screening": 0.06}, "alignment_and_images_included_in_r²SCAN_eV": -0.17, "reference_sites_in_r²SCAN": [{"neighbours": "2 Ga at 2.52 Å and 2 In at 2.65 to 2.66 Å", "Bader_charge_e": -0.88}]}, {"line": "Zn 2p", "atom": "Zn2", "which": "the defect's own Zn", "neighbours_in_r²SCAN": "3 As at 2.45 to 2.46 Å and 1 S at 2.58 Å", "Bader_charge_in_r²SCAN_e": 0.65, "against": "the line of Zn_Ga(-1) in the same crystal", "shift_eV": {"r²SCAN": 0.5, "HSE06": 0.51, "PBEsol": 0.43}, "agreement_between_methods": "The three methods agree on the sign. They span 0.08 eV, or 17% of their mean size.", "parts_in_r²SCAN_eV": {"initial_state": 0.34, "screening": 0.16}, "alignment_and_images_included_in_r²SCAN_eV": 0.15, "reference_sites_in_r²SCAN": [{"neighbours": "4 As at 2.47 Å", "Bader_charge_e": 0.58}]}, {"line": "As 3d", "atom": "As6", "which": "the As whose bonds the defect changes most, or one of several such, which is on or near a site of its own, 2.5 Å from the nearest part of the defect", "neighbours_in_r²SCAN": "1 Ga at 2.46 Å, 1 Zn at 2.46 Å and 2 In at 2.60 Å", "Bader_charge_in_r²SCAN_e": -0.71, "against": "the line of As in the perfect crystal", "shift_eV": {"r²SCAN": -0.25, "HSE06": -0.26, "PBEsol": -0.22}, "agreement_between_methods": "The three methods agree on the sign. They span 0.04 eV, or 16% of their mean size.", "parts_in_r²SCAN_eV": {"initial_state": -0.28, "screening": 0.03}, "alignment_and_images_included_in_r²SCAN_eV": -0.02, "reference_sites_in_r²SCAN": [{"neighbours": "2 Ga at 2.48 Å and 2 In at 2.63 Å", "Bader_charge_e": -0.69}]}], "structure_in_r²SCAN": {"shape": "One S lies on a 4-fold site of As, with 1 Ga at 2.45 Å, 1 Zn at 2.58 Å and 2 In at 2.62 Å. One Zn lies on a 4-fold site of Ga, with 3 As at 2.45 to 2.46 Å and 1 S at 2.58 Å. Those two atoms are 2.58 Å apart.", "largest_force_eV_per_Å": 0.02, "triplet_above_the_closed_shell_at_this_structure_and_k_point_eV": 1.18, "nearest_and_most_shifted_atoms": {"columns": "atom, x, y and z (Å from the defect's middle), Bader charge (e), and initial-state shift (eV; As 3d, Ga 2p, In 3d, S 2p and Zn 2p) from its own site in the perfect crystal, or for one of the defect's own atoms from its reference. The initial-state shifts of Ga and In are rough here, with the d shell frozen, which has moved them by up to 0.6 eV, or more than their size", "rows": ["S1 -1.085 0.000 -0.696 -0.89 -0.42", "Zn2 1.085 0.000 0.696 +0.65 +0.34", "Ga3 -3.114 -0.002 0.672 +0.77 +0.37", "As4 1.047 2.071 2.003 -0.70 -0.25", "As5 1.046 -2.075 2.003 -0.70 -0.25", "As6 3.132 0.003 -0.669 -0.71 -0.28", "In7 -1.023 -2.079 -2.283 +0.80 +0.41", "In8 -1.023 2.083 -2.283 +0.79 +0.42", "As9 -3.057 2.066 2.021 -0.69 +0.05", "As10 -3.057 -2.070 2.020 -0.69 +0.06", "As11 -5.169 0.002 -0.692 -0.69 +0.06", "In12 3.109 -2.078 3.611 +0.71 -0.07", "In13 3.110 2.079 3.612 +0.71 -0.07", "Ga14 5.205 -0.004 0.651 +0.68 -0.10", "As15 -1.002 -4.124 -0.651 -0.69 +0.08", "As16 -1.003 4.127 -0.651 -0.69 +0.08", "Ga17 1.083 4.148 0.715 +0.68 -0.10"]}, "references": {"S_As(+1)": "One S lies on a 4-fold site of As, with 2 Ga at 2.52 Å and 2 In at 2.65 to 2.66 Å.", "Zn_Ga(-1)": "One Zn lies on a 4-fold site of Ga, with 4 As at 2.47 Å."}, "primitive_cell_Å": ["4.1530 0.0000 0.0000", "0.0000 4.1530 0.0000", "0.0000 0.0000 5.9224"], "supercell_matrix": [[3, -3, 0], [3, 3, 0], [0, 0, 3]], "nearest_image_Å": 17.6}, "run_times": ["r²SCAN relaxation in VASP, with core levels and a triplet's single point, 3 runs (216 atoms): 1,536 to 2,345 s each on 16 vCPUs (AMD EPYC).", "r²SCAN relaxation of the perfect cell in VASP, with core levels (216 atoms): 1,506 s on 16 vCPUs (AMD EPYC).", "r²SCAN single point in VASP, and its Bader charges in critic2, 4 runs (216 atoms): 931 to 1,835 s each on 16 vCPUs (AMD EPYC, Intel Xeon).", "r²SCAN single points without a core hole and with each, in VASP, from a semilocal warm-up, 4 runs (216 atoms): 1,099 to 3,364 s each on 16 vCPUs (AMD EPYC, Intel Xeon).", "HSE06 single point without a core hole, in VASP, from a semilocal warm-up, 4 runs (216 atoms): 2,080 to 3,449 s each on 16 vCPUs (AMD EPYC, Intel Xeon).", "HSE06 single point with a core hole, in VASP, from a semilocal warm-up, 6 runs (216 atoms): 2,213 to 3,953 s each on 16 vCPUs (AMD EPYC, Intel Xeon).", "PBEsol single points without a core hole and with each, in VASP, from a semilocal warm-up, 4 runs (216 atoms): 422 to 1,661 s each on 16 vCPUs (AMD EPYC, Intel Xeon).", "PBEsol single point without a core hole, in VASP, from a semilocal warm-up (216 atoms): 262 s on 16 vCPUs (AMD EPYC)."]}